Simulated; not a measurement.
{"formula": "Fe2VSi", "space_group": "Fm-3m", "property": "shifts of the vibrations at Γ with pressure", "method": {"name": "harmonic modes at Γ, from force constants by displacements in r²SCAN, in cells with 2% less and more volume, with the shape and atoms relaxed, in the same magnetic order", "program": "The DFT code, with our own scripts for the modes and their slopes", "known_error": "In our only test on a metal, Sb, the slope was nearly twice the measured one, while in 14 insulators without moments, half of 62 measured slopes, all under 10 cm⁻¹ per GPa, were met within 0.4."}, "notes": ["A Grüneisen parameter is −d ln ν/d ln V, and a slope is that times the frequency over the bulk modulus, both at zero pressure and 0 K.", "In our tests on 20 non-magnetic metals in r²SCAN, 1.5 times the k-points along each axis changed the highest line's Grüneisen parameter by 3% or less in 18, and by 10 and 14% in the other two.", "The magnetic order lowers the symmetry, and so splits some lines. Their means are given.", "In our tests, two codes' Grüneisen parameters differed by up to 0.15 for lines above 170 cm⁻¹, and mostly by up to 0.4 for those from 90 to 150, and none under 90 was compared.", "The k-points can move a metal's low modes far: in our tests a denser mesh raised one by half in one metal, and made a large imaginary one real in another.", "The remaining notes are on the crystal's structure and ground state.", "r²SCAN can give a metal moments that are too large, or that the real one lacks, and can choose the wrong order."], "caution": "Some of these results are doubtful; see the notes after them.", "values": {"highest_mode_slope_cm-1_per_GPa": 3.2, "highest_mode_gruneisen_parameter": 1.88, "least_gruneisen_parameter_of_modes_from_50_cm-1": 1.74, "modes": [{"frequency_cm-1": 253, "symmetry": "T1u", "allowed_in": "infrared", "gruneisen_parameter": 2.18, "slope_cm-1_per_GPa": 2.7, "kinetic_energy_and_motion": "V 69%, Fe 31%"}, {"frequency_cm-1": 284, "symmetry": "T2g", "allowed_in": "Raman", "gruneisen_parameter": 1.74, "slope_cm-1_per_GPa": 2.4, "kinetic_energy_and_motion": "Fe 100%"}, {"frequency_cm-1": 350, "symmetry": "T1u", "allowed_in": "infrared", "gruneisen_parameter": 1.88, "slope_cm-1_per_GPa": 3.2, "kinetic_energy_and_motion": "Si 85%; stretches Fe–Si"}], "bulk_modulus_GPa": 207}, "structure": {"cell": {"a": 5.629}, "sites": [["Fe", "8c", 0.25, 0.25, 0.25], ["V", "4a", 0, 0, 0], ["Si", "4b", 0.5, 0.5, 0.5]], "relaxed_in": "r²SCAN", "starting_structure": "a calculated one from the Materials Project"}, "ground_state": {"method": "r²SCAN", "program": "dft", "energy_above_hull_meV_per_atom": 0, "magnetic_order": "antiferromagnetic"}, "notes_on_the_results": {"notes": ["If it's really a metal, free electrons largely hide the infrared lines.", "A separate calculation of its harmonic spectrum, by frozen waves, found no imaginary mode at its own wavevectors.", "The remaining notes are on the crystal's structure and ground state.", "In its magnetic order, a distortion strains the crystal by up to 2.4%, which is averaged out in the structure that is given."]}, "run_times": {"this_property": ["r²SCAN relaxation in a fixed cell, 5 runs (8 atoms, 972 k-points, spin-polarised, 1 step): 11 to 21 s each on 16 vCPUs (AMD EPYC), summing to 76 s.", "r²SCAN finite-difference Γ-point phonons with their ground state, 3 runs (8 atoms, 972 k-points, spin-polarised): 4.8 to 5.8 min each on 16 vCPUs (AMD EPYC), summing to 16 min.", "Together these used 4.5 vCPU-hours."]}}